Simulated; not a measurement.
{"formula": "Ni6ZnIn", "space_group": "P4/mmm", "property": "magnetic moments under pressure", "method": {"name": "r²SCAN, from cells of slightly less and more volume with the shape and atoms relaxed, at 0 K", "program": "dft", "known_error": "In our tests of r²SCAN on three strongly magnetic metals, the net moment's fall with pressure was within 12% of the measured one in two of them, but three times too small in YFe₂, and in 29 crystals whose d ln m/d ln V was 1 or more, another meta-GGA found no magnetic order in half, and typically differed by a factor of two in the rest."}, "notes": ["The remaining notes are on the crystal's structure and ground state.", "r²SCAN can give a metal moments that are too large, or that the real one lacks, and can choose the wrong order."], "structure": {"cell": {"a": 5.142, "c": 3.588}, "sites": [["Ni", "2e", 0, 0.5, 0.5], ["Ni", "4j", 0.2396, 0.2396, 0], ["Zn", "1b", 0, 0, 0.5], ["In", "1d", 0.5, 0.5, 0.5]], "relaxed_in": "r²SCAN", "starting_structure": "a calculated one from the Alexandria database"}, "values": {"log_moment_slope_with_log_volume": 1.02, "hydrostatic_bulk_modulus_GPa": 181}, "ground_state": {"method": "r²SCAN", "program": "dft", "energy_above_hull_meV_per_atom": 59, "magnetic_order": "ferromagnetic"}, "notes_on_the_results": {"notes": ["With 2% less and more volume (steps of 0.02 in ln V), and the shape and atoms relaxed, in the same magnetic order, the pressure changes by +3.79 and −3.44 GPa, which is a bulk modulus of 181 GPa. Each 1% of volume changes a by 0.32% and c by 0.35%.", "The integral of the spin density's size, which is 0.41 μB per atom, changes by −2.02% when squeezed and by +2.08% when stretched, so d ln m/d ln V is 1.02. The net moment changes by −0.034 and +0.036 μB per formula unit."]}, "run_times": {"this_property": ["r²SCAN relaxation in a fixed cell, 7 runs (8 atoms, 882 k-points, spin-polarised): from 8 s (1 step) to 38 s (3 steps) on 16 vCPUs, summing to 2.1 min."]}}